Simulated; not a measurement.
{"material": "amorphous SiO₂/largely crystalline HfO₂ with an oxide layer of 50% Ce and 50% In", "family": "dipole layers between amorphous silica and largely crystalline hafnia", "design": {"dopant": "Ce", "codopant": "In", "share": 50}, "added_cations_1e14_per_cm2": {"Ce": 3.63, "In": 3.63}, "method": "Learned potentials made this structure. NEP89 quenched the two films, and PET-MAD relaxed them, and then, with every mass set to 25 u, melted the middle of the stack at 5000 K, held it at 3200 K for 4.5 ps, cooled it to 1400 K in 9 ps and then to 100 K, and relaxed it. r²SCAN at 500 eV (PAW, Γ point, dipole correction) then relaxed it for up to 12 steps, towards 0.12 eV/Å. Atoms tagged 0 stayed where the potentials put them, and those tagged 2 moved as one body. The undoped stacks' and crystalline oxides' values were calculated beforehand in the DFT code, with the same PAW files. A threshold shift is the vacuum step of a blank, which is the same stack with a layer of HfO₂, less this stack's.", "check_against_measurements": "This method missed its check: for six elements, differences between mean shifts were 0.32 V off, where 0.25 was allowed and predicting no change gives 0.44. That supports a large change's direction, and not its size. The other quantities are unchecked. No measured shift was compared for Ce. No measured shift was compared for In.", "limits": "There is no silicon channel, gate metal or fixed charge, and the layer was put at the interface by hand. The potentials have no explicit long-range electrostatics. PET-MAD's energies favour large dipoles more than r²SCAN's do, so it probably exaggerates differences between layers. The slab's free faces can set its gap. The melt's height is fixed by an assumed volume for each oxide, which the added thickness mostly repeats.", "note": "This is one small glass. Its step scatters from glass to glass by 0.6 to 1.2 V, depending on the layer, so only the mean of many is a prediction. A state's shares are as the DFT code divides it among the atoms, and another division would give other shares.", "zero_of_the_shifts": "The blank only adds HfO₂ to HfO₂, which should shift nothing, yet its vacuum step lies 0.26 ± 0.05 V from that of the stack with no layer, for an unknown cause. So the zero of these shifts is unsure by about that much, and those from the blank were mostly more negative than the measured ones.", "threshold_shift_of_all_cells_V": {"mean": -0.339, "standard_error": 0.061, "cells": 121, "mean_from_the_stack_with_no_layer": -0.083}, "r2SCAN": {"vacuum_step_hafnia_less_silica_eV": -1.221, "slab_gap_eV": 1.291, "highest_filled_state_shares": {"O": 0.92, "Si": 0.0, "Hf": 0.01, "In": 0.01, "Ce": 0.05}, "lowest_empty_state_shares": {"O": 0.03, "Si": 0.0, "Hf": 0.0, "In": 0.0, "Ce": 0.97}, "threshold_shift_V": -0.117, "largest_force_left_eV_per_angstrom": 0.076, "dopants": {"Ce": {"effective_coordination_number": 4.9, "oxygen_bond_angstrom": 2.215, "share_of_its_oxygens_on_Si": 0.45, "share_of_its_oxygens_on_Hf": 0.6}, "In": {"effective_coordination_number": 5.1, "oxygen_bond_angstrom": 2.108, "share_of_its_oxygens_on_Si": 0.3, "share_of_its_oxygens_on_Hf": 0.7}}, "Si_O_Si_bridges": 40, "oxygens_on_one_Si": 17, "O_O_bonds": 0}, "structure_from_the_learned_potentials": {"cell_angstrom": [10.5, 10.5, 30.0], "elements": "O Si O O O O Si O O O Si O O O Si O O Si O Si O Si O O O Si O Si Si O Si Si O O O O Si O O O O O Si O O O O O Si Si Si Si O O O O O O O O Si O O Si Si Si O O Si O Si O Hf O O O Hf Hf Hf O O O Hf Hf O O O Hf Hf O O Hf O O O O Hf O O Hf Hf Hf O O O O O O Hf O Hf O O O O O Hf O Hf Hf O Hf O Hf O O O O O O Hf O Hf O O O O O Hf Hf O O O O O O O O O In Ce O In Ce O O O Ce O O In O Ce O In O", "tags": "1010111101100101101110101000101111011100001000010010101001000001011011002222222111221221121211111221122211222111212121212121212122112212121112111111111111111111111111", "positions_angstrom": [[6.772, 4.308, 18.723], [9.276, 6.598, 9.123], [1.346, 2.535, 11.601], [2.996, 5.014, 5.406], [8.208, 3.447, 10.638], [7.842, 9.418, 16.175], [10.359, 10.408, 11.13], [8.013, 4.291, 15.312], [1.563, 6.036, 7.137], [8.596, 6.195, 10.559], [0.456, 6.276, 15.989], [9.256, 2.443, 7.69], [2.486, 1.594, 9.13], [6.702, 9.136, 13.033], [8.118, 1.306, 7.579], [6.979, 1.363, 11.586], [10.192, 2.539, 13.748], [5.619, 5.34, 8.677], [3.482, 0.503, 11.473], [2.675, 0.288, 10.1], [0.599, 2.764, 16.922], [3.418, 9.474, 7.66], [4.918, 2.213, 14.118], [8.483, 7.932, 8.605], [4.274, 3.731, 12.129], [4.455, 5.193, 6.109], [5.246, 6.572, 5.746], [1.819, 4.564, 6.473], [4.614, 3.73, 13.725], [4.248, 5.209, 7.767], [0.938, 1.791, 13.03], [1.139, 3.761, 10.537], [9.452, 1.121, 10.513], [10.477, 4.647, 11.297], [0.328, 7.123, 9.069], [9.547, 8.794, 14.249], [8.495, 0.258, 17.275], [3.541, 6.302, 12.097], [0.644, 3.569, 8.978], [4.739, 2.2, 7.823], [10.146, 8.079, 6.695], [4.772, 8.794, 7.084], [9.341, 8.741, 15.84], [6.522, 4.073, 8.158], [7.016, 1.912, 6.546], [3.622, 9.763, 9.263], [6.17, 6.789, 8.205], [8.268, 5.206, 12.798], [5.922, 2.996, 7.067], [5.887, 7.631, 6.831], [7.984, 1.808, 10.427], [8.675, 8.676, 7.179], [1.804, 8.294, 18.372], [8.685, 10.321, 7.228], [2.532, 4.566, 10.377], [0.257, 4.085, 6.37], [2.465, 3.141, 6.995], [0.391, 0.33, 12.593], [2.119, 8.528, 7.513], [7.323, 1.287, 8.994], [10.026, 3.853, 7.824], [3.101, 0.407, 6.927], [5.366, 3.873, 5.807], [7.357, 5.251, 14.227], [0.922, 7.451, 7.576], [8.869, 4.741, 11.354], [6.846, 7.567, 18.861], [9.201, 5.213, 8.224], [3.859, 5.01, 11.201], [5.147, 5.286, 10.213], [3.167, 1.871, 7.675], [7.318, 8.254, 6.341], [9.768, 2.42, 23.064], [8.413, 9.424, 24.525], [3.162, 5.92, 24.535], [8.412, 5.919, 24.526], [9.78, 5.918, 23.058], [7.111, 4.167, 24.164], [9.78, 9.421, 23.056], [1.821, 5.949, 20.475], [1.715, 3.622, 19.231], [7.03, 9.462, 20.57], [1.866, 7.669, 24.165], [7.117, 7.67, 24.156], [3.648, 5.917, 16.971], [8.354, 0.684, 22.575], [5.963, 2.422, 24.593], [0.162, 2.461, 18.866], [8.187, 7.674, 20.448], [3.104, 4.162, 22.584], [7.313, 6.858, 14.497], [1.858, 0.672, 24.172], [4.793, 10.276, 14.468], [9.669, 7.223, 16.291], [4.292, 7.614, 18.895], [5.864, 4.75, 13.889], [5.614, 9.283, 19.026], [0.71, 2.42, 24.594], [5.633, 4.167, 22.78], [5.616, 5.947, 19.263], [3.062, 4.302, 20.519], [4.528, 5.92, 23.062], [0.384, 4.167, 22.782], [5.972, 5.925, 24.584], [2.135, 1.605, 14.1], [9.562, 2.369, 20.852], [3.116, 7.672, 22.58], [5.632, 0.674, 22.78], [4.516, 2.421, 23.071], [1.689, 7.15, 15.363], [3.072, 0.526, 20.462], [4.397, 5.849, 20.929], [5.973, 9.418, 24.586], [4.255, 4.267, 18.87], [5.643, 7.671, 22.768], [6.979, 2.313, 20.355], [7.111, 0.673, 24.163], [9.44, 5.873, 20.965], [4.527, 9.422, 23.064], [9.659, 3.165, 15.508], [3.154, 2.423, 24.553], [0.417, 9.499, 19.164], [8.355, 4.161, 22.576], [8.118, 4.143, 20.401], [0.721, 5.923, 24.589], [9.416, 0.677, 18.767], [3.162, 9.423, 24.536], [9.971, 9.796, 16.958], [0.384, 0.674, 22.781], [3.103, 0.684, 22.585], [3.308, 8.093, 16.912], [4.036, 2.331, 16.823], [1.859, 4.167, 24.171], [8.404, 2.422, 24.544], [9.692, 7.784, 19.116], [0.395, 7.67, 22.772], [7.112, 0.295, 18.285], [8.368, 7.672, 22.571], [8.173, 0.639, 20.464], [3.457, 0.934, 15.42], [9.548, 9.549, 20.901], [0.72, 9.417, 24.587], [4.343, 9.416, 20.874], [1.479, 0.904, 19.232], [8.573, 1.624, 16.423], [3.938, 2.41, 20.885], [1.71, 9.444, 20.736], [3.382, 4.368, 14.592], [1.18, 10.16, 10.228], [3.147, 6.393, 14.061], [5.587, 2.419, 18.562], [4.486, 0.572, 18.981], [2.86, 7.732, 20.443], [2.7, 4.195, 16.966], [5.15, 9.071, 17.061], [2.668, 9.92, 16.292], [9.453, 9.08, 11.246], [5.313, 0.547, 12.562], [0.989, 5.706, 17.419], [4.296, 7.646, 15.086], [0.172, 5.924, 19.256], [7.004, 5.886, 20.716], [8.361, 7.987, 12.669], [9.472, 4.156, 18.909], [6.064, 8.658, 15.168], [0.199, 4.934, 15.156]]}, "structure_after_r2SCAN": {"cell_angstrom": [10.5, 10.5, 30.0], "elements": "O Si O O O O Si O O O Si O O O Si O O Si O Si O Si O O O Si O Si Si O Si Si O O O O Si O O O O O Si O O O O O Si Si Si Si O O O O O O O O Si O O Si Si Si O O Si O Si O Hf O O O Hf Hf Hf O O O Hf Hf O O O Hf Hf O O Hf O O O O Hf O O Hf Hf Hf O O O O O O Hf O Hf O O O O O Hf O Hf Hf O Hf O Hf O O O O O O Hf O Hf O O O O O Hf Hf O O O O O O O O O In Ce O In Ce O O O Ce O O In O Ce O In O", "tags": "1010111101100101101110101000101111011100001000010010101001000001011011002222222111221221121211111221122211222111212121212121212122112212121112111111111111111111111111", "positions_angstrom": [[6.742, 4.164, 18.651], [9.276, 6.598, 9.123], [1.33, 2.529, 11.578], [2.996, 5.014, 5.406], [8.25, 3.428, 10.584], [7.82, 9.365, 16.052], [10.365, 10.372, 11.098], [7.986, 4.274, 15.28], [1.563, 6.036, 7.137], [8.594, 6.176, 10.549], [0.418, 6.219, 15.88], [9.256, 2.443, 7.69], [2.486, 1.594, 9.13], [6.691, 9.111, 12.94], [8.118, 1.306, 7.579], [7.02, 1.37, 11.604], [10.134, 2.49, 13.674], [5.619, 5.34, 8.677], [3.439, 0.511, 11.477], [2.662, 0.282, 10.091], [0.586, 2.717, 16.805], [3.418, 9.474, 7.66], [4.922, 2.166, 14.032], [8.483, 7.932, 8.605], [4.286, 3.701, 12.052], [4.455, 5.193, 6.109], [5.246, 6.572, 5.746], [1.819, 4.564, 6.473], [4.599, 3.683, 13.647], [4.248, 5.209, 7.767], [0.917, 1.767, 12.991], [1.149, 3.762, 10.524], [9.456, 1.082, 10.486], [10.497, 4.667, 11.286], [0.328, 7.123, 9.069], [9.541, 8.735, 14.153], [8.478, 0.188, 17.167], [3.521, 6.286, 12.042], [0.644, 3.569, 8.978], [4.739, 2.2, 7.823], [10.146, 8.079, 6.695], [4.772, 8.794, 7.084], [9.311, 8.67, 15.743], [6.522, 4.073, 8.158], [7.016, 1.912, 6.546], [3.622, 9.763, 9.263], [6.17, 6.789, 8.205], [8.247, 5.124, 12.758], [5.922, 2.996, 7.067], [5.887, 7.631, 6.831], [8.004, 1.794, 10.417], [8.675, 8.676, 7.179], [1.796, 8.2, 18.252], [8.685, 10.321, 7.228], [2.545, 4.546, 10.327], [0.257, 4.085, 6.37], [2.465, 3.141, 6.995], [0.411, 0.291, 12.554], [2.119, 8.528, 7.513], [7.323, 1.287, 8.994], [10.026, 3.853, 7.824], [3.101, 0.407, 6.927], [5.366, 3.873, 5.807], [7.333, 5.206, 14.17], [0.922, 7.451, 7.576], [8.886, 4.713, 11.325], [6.854, 7.453, 18.745], [9.201, 5.213, 8.224], [3.86, 4.998, 11.16], [5.168, 5.301, 10.21], [3.167, 1.871, 7.675], [7.318, 8.254, 6.341], [9.797, 2.296, 22.947], [8.442, 9.3, 24.407], [3.192, 5.796, 24.417], [8.442, 5.796, 24.409], [9.81, 5.795, 22.94], [7.141, 4.044, 24.046], [9.81, 9.297, 22.938], [1.838, 5.837, 20.343], [1.702, 3.515, 19.13], [7.048, 9.343, 20.458], [1.895, 7.546, 24.047], [7.147, 7.547, 24.038], [3.618, 5.883, 16.787], [8.384, 0.56, 22.457], [5.992, 2.298, 24.475], [0.16, 2.357, 18.748], [8.197, 7.559, 20.335], [3.134, 4.038, 22.466], [7.292, 6.821, 14.404], [1.888, 0.548, 24.054], [4.795, 10.243, 14.404], [9.614, 7.145, 16.181], [4.292, 7.507, 18.787], [5.835, 4.714, 13.854], [5.629, 9.165, 18.921], [0.74, 2.296, 24.476], [5.663, 4.044, 22.662], [5.627, 5.839, 19.151], [3.062, 4.201, 20.403], [4.558, 5.796, 22.944], [0.414, 4.044, 22.664], [6.002, 5.801, 24.467], [2.103, 1.61, 14.076], [9.581, 2.261, 20.731], [3.146, 7.548, 22.463], [5.662, 0.55, 22.662], [4.546, 2.298, 22.954], [1.628, 7.125, 15.263], [3.074, 0.403, 20.353], [4.421, 5.724, 20.815], [6.003, 9.295, 24.468], [4.216, 4.22, 18.717], [5.673, 7.548, 22.65], [6.987, 2.185, 20.27], [7.141, 0.549, 24.046], [9.462, 5.747, 20.849], [4.557, 9.298, 22.946], [9.63, 3.126, 15.434], [3.184, 2.299, 24.435], [0.423, 9.403, 19.064], [8.385, 4.037, 22.458], [8.123, 4.018, 20.298], [0.751, 5.8, 24.471], [9.411, 0.585, 18.652], [3.191, 9.299, 24.418], [9.95, 9.714, 16.851], [0.414, 0.551, 22.663], [3.133, 0.56, 22.468], [3.29, 8.028, 16.802], [3.996, 2.251, 16.762], [1.889, 4.043, 24.053], [8.434, 2.298, 24.426], [9.7, 7.683, 19.012], [0.424, 7.547, 22.654], [7.109, 0.197, 18.185], [8.397, 7.548, 22.453], [8.189, 0.52, 20.362], [3.434, 0.878, 15.351], [9.573, 9.448, 20.785], [0.75, 9.294, 24.47], [4.362, 9.303, 20.76], [1.476, 0.808, 19.145], [8.564, 1.564, 16.328], [3.98, 2.301, 20.713], [1.721, 9.327, 20.629], [3.344, 4.287, 14.497], [1.176, 10.133, 10.183], [3.083, 6.321, 14.0], [5.52, 2.31, 18.543], [4.467, 0.433, 18.855], [2.869, 7.619, 20.337], [2.681, 4.125, 16.861], [5.152, 8.958, 16.953], [2.65, 9.866, 16.2], [9.462, 9.037, 11.198], [5.321, 0.499, 12.507], [0.957, 5.62, 17.292], [4.243, 7.636, 14.931], [0.174, 5.815, 19.142], [7.025, 5.777, 20.598], [8.347, 7.935, 12.59], [9.451, 4.04, 18.784], [6.037, 8.592, 15.056], [0.166, 4.896, 15.013]]}, "run_times": ["melt and quench of 2 cells with the learned potential PET-MAD, 64 runs (166 atoms): 2,064 to 6,425 s each on 4 vCPUs (AMD EPYC, Intel Xeon).", "r²SCAN relaxation, 127 runs (166 atoms): 439 to 4,465 s each on 16 vCPUs (AMD EPYC, Intel Xeon).", "HSE06 single point, 4 runs (166 atoms): 802 to 1,595 s each on 16 vCPUs (AMD EPYC, Intel Xeon).", "r²SCAN relaxation, with no result as it passed its time limit: 21,604 s on 16 vCPUs (AMD EPYC)."]}